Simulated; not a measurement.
{"reaction": "[Pd(C₂H₃O₂)(H₂O)₃]⁺ + C₂H₃O₂⁻ ⇌ [Pd(C₂H₃O₂)₂(H₂O)₂] + H₂O", "what": "Binding of C₂H₃O₂⁻, to give Pd(II) with 2 × acetate, at a net charge of 0", "ligand": {"name": "acetate", "as_a_neutral_molecule": "C₂H₄O₂", "SMILES_without_its_movable_protons,_and_with_its_donors_numbered": "[O-:1]C(C)=[O:2]"}, "about": "An equilibrium in water at 25 °C and infinite dilution, of the sort that decides what wet etches, cleans and polishes dissolve and keep in solution. A complex here has one central atom, and is given in its lowest form found, with whatever number of bound waters that has. Ions and ligands are crossed to fill series, so many of these species would really precipitate, polymerise or react further, or form too slowly to be seen, and none of that is considered.", "series": ["Binding of C₂H₃O₂⁻, to give M(II) with 2 × acetate, at a net charge of 0", "Binding of L, with a charge of −1, to give Pd(II) with 2 × L, at a net charge of 0", "Binding of C₂H₃O₂⁻, to give Pd(II) with n × acetate, at a net charge of +2 − n"], "method": {"solvent": "There are two models of the water, both inside a continuum. The fuller one gives each solute 12 explicit outer waters, beyond any that are bound to its centre. The other has no outer waters. The continuum has no hydrogen bonds, and hydrates small or highly charged ions too weakly, so without outer waters a reaction that neutralises charge is often too favourable by many powers of ten.", "structures": "The learned potential OrbMol-v2, with a cheap continuum and corrections from DFT, searched the number of bound waters, the donors, the protons' places, the shape and the conformation. The lowest forms were then relaxed in B3LYP-D4 by PySCF, in C-PCM water with SMD's radii, with def2-SVP on H to F, def2-TZVP on heavier atoms (less the main groups' f functions), and diffuse functions on N, chalcogens and halogens. They were ranked by their free energy in ωB97M-V, the main method, less 8 kJ/mol for each bound water, which is our estimate of its gain from outer waters. The lowest was given outer waters, as were any close second and any likely form with one or two more bound waters, which may last only among outer ones. The lowest of those was then taken, by that method and the potential's vibrations, or by DFT's own where those were in doubt. It's used in every method. The model with no outer waters uses the form from which that cluster was begun, which needn't be its own lowest. Except under its clusters, a species is described below as it is with no outer waters.", "outer_waters": "The learned potential searched about 250 arrangements of the outer waters on that form, and B3LYP-D4 relaxed the whole of the likeliest cluster in which the solute keeps its protons and ligands. Its vibrations are from one-sided differences of DFT's forces, less the potential's estimate of their anharmonic error. A solute X has the chemical potential of X(H₂O)₁₂, less that of (H₂O)₁₂ at a twelfth of the liquid's concentration. One minimum so stands for the liquid's many arrangements. Bound waters may come off as it relaxes, which leaves more than 12 outer ones, and those further ones are subtracted at water's own chemical potential. The solute's conformation isn't searched again among the waters, so it may keep an inner hydrogen bond that they would really open. A free ligand, or an ion with only water's ligands, usually has the mean of two or three independent searches. Any CCSD(T) value with outer waters is ωB97M-V's, plus what CCSD(T) changes in the reaction without them, in which each proton is for this counted as H₃O⁺ less H₂O. There is none if a species has another form among the waters.", "free_energies": "All methods share the terms for nuclear motion: a rigid rotor with B3LYP-D4's unscaled harmonic vibrations, from differences of its forces, with Grimme's free-rotor entropy for modes under about 100 cm⁻¹. Small imaginary wavenumbers, which waters' nearly free turns often give, count as real. The terms include the spin's multiplicity and the symmetry number, which for a complex and its clusters is that of its donors on the nearest ideal polyhedron, halved if it's chiral and its ligand isn't. A linear complex has the whole molecule's, if that is larger. Other forms, conformers and orbital degeneracy aren't counted. Solutes are at 1 mol/L, and water is the pure liquid.", "energies": "Final energies are single points by PySCF, in the def2-TZVPD basis with density fitting, in SMD's continuum of water at 25 °C, with SMD18's radii for Br and I and at least 2 Å for each metal. Elements past Kr have def2's scalar-relativistic core potentials, and there is no other relativity, no spin–orbit coupling and no counterpoise correction. The second continuum is C-PCM, with 1.2 times the van der Waals radii (1.32 Å for H, and at least 2.4 Å for metals) and no surface tensions. The values in a vacuum are on the same structures. There most ions with two or more negative charges don't bind their last electrons, which only the basis holds in. CCSD(T) is a composite estimate of its basis limit in a vacuum, with ωB97M-V's solvation energy added: Hartree–Fock in quadruple zeta, MP2's correlation extrapolated from triple and quadruple zeta (both by PySCF), and Psi4's DLPNO-CCSD(T) less its local MP2 in triple zeta, with its normal cut-offs, but for a tight one on pairs and looser ones on triples. The bases are jun-cc-pV(n+d)Z for H, B to F and Al to Cl, cc-pwCVnZ for the d block, and aug-cc-pwCVnZ less its highest diffuse shell for the heavier p block, with core potentials from Cu on. The d block's outer cores and the heavier p block's d shells are correlated, and other cores are frozen. On 14 small reactions of ours, the local approximation was 0.014 eV (0.6% of their mean size) from canonical CCSD(T) on average, and at most 0.04 eV (3%), and bound every complex a little too weakly.", "water": "With outer waters, a water molecule's chemical potential is the step from (H₂O)₁₂ to (H₂O)₁₃, by the means of about 16 searches of each. Without them, it's that of one molecule in the continuum, at 55.34 mol/L.", "properties": "Charges, spins and Wiberg's bond orders are of ωB97M-V's orbitals in SMD, in intrinsic atomic orbitals that are built on the free atoms' Hartree–Fock orbitals. The frontier levels are that calculation's too, where the lowest empty one is often a diffuse state, and the dipole is about the centre of mass.", "tests": "Of 464 species that were searched again with twice the starts, 13 came out over 14 kJ/mol lower with outer waters, which is 2.5 powers of ten in a constant, and 13 as much higher. The largest fall was 25 kJ/mol. Of 925 searches of outer waters on ions that had several, 1 ended over 25 kJ/mol above their middle one, or the lower of two. Such a stray is left out, but wouldn't be noticed in a complex with a ligand, which nearly always has only one. In 189 reactions with no outer waters, ωB97M-V/def2-QZVPPD was 2.9 kJ/mol from the main method on average (4.2% of their free energies' mean size). In 189 reactions with no outer waters, ωB97M-V by Psi4 was 0.9 kJ/mol from the main method on average (1.3% of their free energies' mean size).", "runs": "The runs below include those on rival forms, whose warnings needn't apply to the forms that are used."}, "results": [{"model": "with 12 outer waters", "equation": "[Pd(C₂H₃O₂)(H₂O)₃]⁺ + C₂H₃O₂⁻ ⇌ [Pd(C₂H₃O₂)₂(H₂O)₂] + H₂O", "known_error": "Against 553 binding constants that were measured, or follow from measured constants, ωB97M-V's values with 12 outer waters were 2.5 powers of ten off on average (50% of their mean size), with a mean error of +1.8. The other methods' average misses were: PBE0-D3(BJ) 3.3, r²SCAN-D4 2.9, CCSD(T) 2.5 (on 131). Between like-charged cases that differ only in the ion or the ligand, the 2741 changes were off by 67% of their measured mean size, and 92% of the 1754 of a power of ten or more had the right sign. Within one oxidation state, the 2708 changes were off by 67% of their measured mean size, and 92% of the 1736 of a power of ten or more had the right sign. The check of ωB97M-V, whose marks were 2 powers of ten, 50% and 85%, was missed. For the 270 with a ligand that we class, like this one, as binding by one donor, the mean error was +0.3, with a standard deviation of 1.9. For the 47 with this case's charges, the mean error was +0.0, with a standard deviation of 2.1. For the 11 with this ion, the mean error was +0.3, with a standard deviation of 1.9. For the 17 with this ligand, the mean error was +0.6, with a standard deviation of 1.3.", "scatter": "Independent searches of one solute's outer waters scatter by about 6 kJ/mol, which here is a standard deviation of about 1.5 in the value.", "log₁₀ K of binding": {"ωB97M-V": 0.8, "PBE0-D3(BJ)": 1.0, "r²SCAN-D4": 0.4, "CCSD(T)": 1.3}, "agreement": "The 4 methods agree in sign, and span 0.9. They share the structures and the model of the water, whose errors aren't in that spread."}, {"model": "with no outer waters", "equation": "[Pd(C₂H₃O₂)(H₂O)₃]⁺ + C₂H₃O₂⁻ ⇌ [Pd(C₂H₃O₂)₂(H₂O)₂] + H₂O", "known_error": "Against 553 binding constants that were measured, or follow from measured constants, ωB97M-V's values with no outer waters were 9.3 powers of ten off on average (185% of their mean size), with a mean error of +9.3. The other methods' average misses were: PBE0-D3(BJ) 10.0, r²SCAN-D4 10.1, LC-ωPBE-D3(BJ) 10.4, CCSD(T) 9.1 (on 188). Between like-charged cases that differ only in the ion or the ligand, the 2741 changes were off by 121% of their measured mean size, and 93% of the 1754 of a power of ten or more had the right sign. Within one oxidation state, the 2708 changes were off by 120% of their measured mean size, and 93% of the 1736 of a power of ten or more had the right sign. The check of ωB97M-V, whose marks were 2 powers of ten, 50% and 85%, was missed. For the 270 with a ligand that we class, like this one, as binding by one donor, the mean error was +6.9, with a standard deviation of 5.1. For the 47 with this case's charges, the mean error was +7.4, with a standard deviation of 4.2. For the 11 with this ion, the mean error was +6.0, with a standard deviation of 3.2. For the 17 with this ligand, the mean error was +5.8, with a standard deviation of 2.4.", "log₁₀ K of binding": {"ωB97M-V": 10.4, "PBE0-D3(BJ)": 11.4, "r²SCAN-D4": 12.5, "LC-ωPBE-D3(BJ)": 10.5, "CCSD(T)": 10.9}, "agreement": "The 5 methods agree in sign, and span 2.1, or 20% of ωB97M-V's value. They share the structures and the model of the water, whose errors aren't in that spread.", "in_another_continuum": {"ωB97M-V in C-PCM": 16.3}}], "free_energy's_parts_kJ_per_mol": {"ωB97M-V energy in a vacuum": -613.3, "ωB97M-V SMD solvation": 531.2, "B3LYP-D4 nuclear motion, with spin and symmetry": 22.9, "total with no outer waters": -59.2, "ωB97M-V change to the model with outer waters": 54.7, "total with 12 outer waters": -4.5}, "species": [{"species": "[Pd(C₂H₃O₂)(H₂O)₃]⁺", "spin": "singlet", "spins_tried": ["singlet"], "coordination_number": 4, "shape": "square planar", "opposite_each_other": ["H₂O and H₂O", "H₂O and carboxyl O of C₂H₃O₂"], "bonds_to_the_centre": [{"donor": "carboxyl O of C₂H₃O₂", "B3LYP-D4_lengths_Å": [1.993], "ωB97M-V_bond_orders": [0.43]}, {"donor": "H₂O", "B3LYP-D4_lengths_Å": [2.03, 2.063, 2.073], "ωB97M-V_bond_orders": [0.36, 0.29, 0.28]}], "ωB97M-V_charges_e": {"Pd": 1.04, "C₂H₃O₂": -0.54, "H₂O, on average": 0.17}, "most_positive_proton": {"on": "O", "ωB97M-V_charge_e": 0.451, "B3LYP-D4_bond_length_Å": 0.975}, "ωB97M-V_levels_eV": {"highest filled": -10.527, "lowest empty": -0.649}, "ωB97M-V_dipole_D": 10.54, "ωB97M-V_SMD_solvation_energy_kJ_per_mol": -320.9, "CCSD_T1_diagnostic": 0.0188, "B3LYP-D4_zero_point_energy_kJ_per_mol": 334.4, "symmetry_number": 2, "searched": {"relaxations by the learned potential": 528, "constitutions ranked by DFT": 28, "forms that DFT began to relax": 9}, "its_clusters_with_outer_waters": [{"hydrogen_bonds_given_to_the_outer_waters": 5, "hydrogen_bonds_taken_from_them": 3, "ωB97M-V_charge_on_them_e": 0.37, "B3LYP-D4_bonds_to_the_centre_Å": {"carboxyl O of C₂H₃O₂": [2.03], "H₂O": [2.031, 2.04, 2.049]}, "ωB97M-V_chemical_potential_less_that_with_no_outer_waters_kJ_per_mol": -29.9}]}, {"species": "C₂H₃O₂⁻", "spin": "singlet", "ωB97M-V_most_negative_donor's_charge_e": -0.8, "ωB97M-V_levels_eV": {"highest filled": -9.431, "lowest empty": 1.207}, "ωB97M-V_dipole_D": 5.56, "ωB97M-V_SMD_solvation_energy_kJ_per_mol": -301.2, "CCSD_T1_diagnostic": 0.0168, "B3LYP-D4_zero_point_energy_kJ_per_mol": 126.5, "symmetry_number": 1, "searched": {"relaxations by the learned potential": 132, "constitutions ranked by DFT": 1, "forms that DFT began to relax": 1}, "its_clusters_with_outer_waters": [{"hydrogen_bonds_given_to_the_outer_waters": 0, "hydrogen_bonds_taken_from_them": 5, "ωB97M-V_charge_on_them_e": -0.38, "ωB97M-V_chemical_potential_less_that_with_no_outer_waters_kJ_per_mol": -10.3}, {"hydrogen_bonds_given_to_the_outer_waters": 0, "hydrogen_bonds_taken_from_them": 6, "ωB97M-V_charge_on_them_e": -0.39, "ωB97M-V_chemical_potential_less_that_with_no_outer_waters_kJ_per_mol": -15.6}, {"hydrogen_bonds_given_to_the_outer_waters": 0, "hydrogen_bonds_taken_from_them": 5, "ωB97M-V_charge_on_them_e": -0.39, "ωB97M-V_chemical_potential_less_that_with_no_outer_waters_kJ_per_mol": -14.6}]}, {"species": "[Pd(C₂H₃O₂)₂(H₂O)₂]", "spin": "singlet", "spins_tried": ["singlet"], "coordination_number": 4, "shape": "square planar", "opposite_each_other": ["H₂O and H₂O", "carboxyl O of C₂H₃O₂ and carboxyl O of C₂H₃O₂"], "bonds_to_the_centre": [{"donor": "carboxyl O of C₂H₃O₂", "B3LYP-D4_lengths_Å": [2.021, 2.021], "ωB97M-V_bond_orders": [0.36, 0.36]}, {"donor": "H₂O", "B3LYP-D4_lengths_Å": [2.05, 2.05], "ωB97M-V_bond_orders": [0.33, 0.33]}], "ωB97M-V_charges_e": {"Pd": 1.0, "C₂H₃O₂, on average": -0.59, "H₂O, on average": 0.09}, "most_positive_proton": {"on": "O", "ωB97M-V_charge_e": 0.434, "B3LYP-D4_bond_length_Å": 0.973}, "ωB97M-V_levels_eV": {"highest filled": -10.135, "lowest empty": -0.219}, "ωB97M-V_dipole_D": 0.27, "ωB97M-V_SMD_solvation_energy_kJ_per_mol": -60.0, "CCSD_T1_diagnostic": 0.0183, "B3LYP-D4_zero_point_energy_kJ_per_mol": 400.9, "symmetry_number": 4, "searched": {"relaxations by the learned potential": 220, "constitutions ranked by DFT": 12, "forms that DFT began to relax": 6}, "other_forms": [{"form": "[Pd(C₂H₃O₂)₂(H₂O)]", "spin": "singlet", "shape": "square planar", "donors": {"carboxyl O of C₂H₃O₂": 3, "H₂O": 1}, "free_energy_above_it_with_no_outer_waters_kJ_per_mol": {"ωB97M-V": 14.4, "PBE0-D3(BJ)": 16.4, "r²SCAN-D4": 15.4, "LC-ωPBE-D3(BJ)": 14.8}}], "B3LYP-D4_harmonic_wavenumbers_cm⁻¹": "21 34 43 58 62 99 112 158 183 227 237 240 302 307 324 413 454 486 493 550 557 614 617 689 709 761 785 945 950 1025 1026 1042 1043 1108 1120 1343 1346 1386 1389 1414 1416 1440 1445 1533 1544 1608 1614 2769 2777 3045 3046 3132 3132 3169 3170 3754 3756", "B3LYP-D4_atoms_Å": "Pd 0.000 0.000 0.000; O -1.877 -0.221 -0.717; C -2.635 -1.256 -0.592; C -4.018 -1.117 -1.176; O -2.296 -2.311 -0.009; H -4.420 -2.102 -1.447; H -4.016 -0.447 -2.046; H -4.670 -0.676 -0.404; O 1.877 0.220 0.716; C 2.628 1.262 0.608; C 3.971 1.166 1.287; O 2.293 2.314 0.017; H 4.708 1.789 0.763; H 4.315 0.126 1.349; H 3.860 1.555 2.314; O 0.103 -1.919 0.714; O -0.103 1.920 -0.713; H -0.848 -2.247 0.536; H 0.239 -1.925 1.678; H -0.238 1.926 -1.677; H 0.847 2.247 -0.533", "its_clusters_with_outer_waters": [{"hydrogen_bonds_given_to_the_outer_waters": 2, "hydrogen_bonds_taken_from_them": 5, "ωB97M-V_charge_on_them_e": -0.03, "B3LYP-D4_bonds_to_the_centre_Å": {"carboxyl O of C₂H₃O₂": [2.03, 2.031], "H₂O": [2.032, 2.044]}, "ωB97M-V_chemical_potential_less_that_with_no_outer_waters_kJ_per_mol": 2.3}], "the_first_cluster's_B3LYP-D4_atoms_Å": "Pd 0.000 0.000 0.000; O -1.907 0.026 -0.699; C -2.737 -0.961 -0.738; C -4.130 -0.622 -1.202; O -2.427 -2.138 -0.449; H -4.846 -1.369 -0.835; H -4.135 -0.644 -2.304; H -4.419 0.387 -0.880; O 1.908 -0.015 0.691; C 2.506 0.948 1.314; C 3.897 0.634 1.800; O 1.990 2.069 1.502; H 4.278 1.445 2.431; H 4.557 0.507 0.927; H 3.896 -0.316 2.354; O 0.115 -2.029 0.047; O -0.112 2.041 0.014; H -0.833 -2.294 -0.130; H 0.322 -2.336 0.998; H 0.070 2.454 -0.888; H 0.669 2.268 0.604; O 0.582 -2.816 2.469; H -0.030 -3.581 2.604; H 1.501 -3.175 2.500; O 0.095 5.827 -1.735; H -0.627 6.274 -2.201; H -0.167 5.834 -0.779; O -2.245 3.564 1.002; H -2.865 3.654 0.238; H -1.572 2.921 0.690; O -2.278 2.017 -2.648; H -1.402 2.460 -2.664; H -2.169 1.315 -1.972; O -3.509 -3.818 1.447; H -4.058 -4.494 1.023; H -3.216 -3.230 0.714; O 3.238 -3.539 2.348; H 3.425 -4.482 2.227; H 3.368 -3.133 1.454; O -0.515 5.639 0.915; H -0.873 6.412 1.377; H -1.207 4.926 0.996; O -1.293 -4.814 2.742; H -1.029 -5.631 2.292; H -2.091 -4.498 2.250; O 3.394 -2.233 -0.063; H 2.848 -1.448 0.171; H 2.853 -2.724 -0.700; O 2.120 4.917 1.636; H 1.189 5.131 1.409; H 2.162 3.943 1.635; O -3.886 3.698 -1.222; H -3.328 3.124 -1.809; H -3.887 4.569 -1.646; O 0.216 3.213 -2.309; H 1.020 3.022 -2.815; H 0.200 4.198 -2.154"}], "run_times": ["a search by a learned potential (OrbMol-v2, with a cheap continuum), with single points by B3LYP-D4 in C-PCM water in PySCF, 3 runs (3 to 17 atoms): 18 to 212 s each on 8 vCPUs (AMD EPYC, Intel Xeon).", "relaxation of the likeliest forms by B3LYP-D4 in C-PCM water, in PySCF, 2 runs (17 to 21 atoms): 264 to 553 s each on 8 vCPUs (AMD EPYC).", "a search by a learned potential (OrbMol-v2, with a cheap continuum), with single points and forces by B3LYP-D4 in C-PCM water in PySCF, 2 runs (20 atoms): 342 to 350 s each on 8 vCPUs (AMD EPYC).", "relaxation of the likeliest forms by B3LYP-D4 in C-PCM water, in PySCF, 2 runs (3 to 7 atoms): 17 to 29 s each on 4 vCPUs (AMD EPYC).", "vibrations by B3LYP-D4 in C-PCM water, in PySCF, 2 runs (3 to 7 atoms): 5 to 31 s each on 4 vCPUs (AMD EPYC).", "def2-TZVPD single points in PySCF, in four functionals in SMD water, and in ωB97M-V also in C-PCM and a vacuum, 8 runs (3 to 21 atoms): 11 to 781 s each on 4 vCPUs (AMD EPYC).", "vibrations by B3LYP-D4 in C-PCM water, in PySCF, 3 runs (17 to 21 atoms): 220 to 545 s each on 16 vCPUs (Intel Xeon).", "a search of outer waters by a learned potential (OrbMol-v2, with a cheap continuum), 5 runs (43 to 57 atoms): 577 to 858 s each on 32 vCPUs (AMD EPYC, Intel Xeon).", "relaxation with outer waters by B3LYP-D4 in C-PCM water, in PySCF, 5 runs (43 to 57 atoms): 378 to 962 s each on 16 vCPUs (AMD EPYC).", "vibrations with outer waters by B3LYP-D4 in C-PCM water, in PySCF, 8 runs (43 to 57 atoms): 1,061 to 2,219 s each on 32 vCPUs (AMD EPYC, Intel Xeon).", "def2-TZVPD single points in PySCF, in three functionals in SMD water (53 atoms): 1,736 s on 16 vCPUs (AMD EPYC).", "def2-TZVPD single points in PySCF, in three functionals in SMD water, 3 runs (43 atoms): 897 to 1,159 s each on 8 vCPUs (AMD EPYC).", "a search by a learned potential (OrbMol-v2, with a cheap continuum), with single points and forces by B3LYP-D4 in C-PCM water in PySCF (24 atoms): 233 s on 16 vCPUs (Intel Xeon).", "def2-TZVPD single points in PySCF, in three functionals in SMD water (57 atoms): 2,899 s on 32 vCPUs (AMD EPYC)."]}